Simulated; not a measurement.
{"formula": "SrO2", "space_group": "I4/mmm", "property": "relaxed structure and ground state", "method": {"name": "revPBE+D3", "program": "dft", "in_general": "The crystal is relaxed with density functional theory in a plane-wave PAW code, using revPBE+D3, with spin. That is revPBE, a GGA functional, with the D3(BJ) correction for dispersion forces. DFT starts from a learned potential's guess (PET-MAD or PET-OMat) where that lies near the starting structure, and from the starting structure too where the guess goes far. A few collinear magnetic orders are tried wherever a moment survives, and the relaxation keeps the starting symmetry unless such an order lowers it. All this is at 0 K, for perfectly ordered crystals, without zero-point energy, spin–orbit coupling or a Hubbard U."}, "values": {"volume_Å3_per_atom": 14.18, "density_g_per_cm3": 4.67, "formation_energy_eV_per_atom": -1.928, "band_gap_eV": 3.06, "least_direct_gap_eV": 3.2, "magnetic_order": "none"}, "structure": {"cell": {"a": 3.548, "c": 6.758}, "sites": [["Sr", "2a", 0, 0, 0], ["O", "4e", 0, 0, 0.3886]], "relaxed_in": "revPBE+D3", "starting_structure": "a measured one from the Crystallography Open Database", "before_relaxation": {"space_group": "I4/mmm", "cell": {"a": 3.55, "c": 6.55}, "sites": [["Sr", "2a", 0, 0, 0], ["O", "4e", 0, 0, 0.397]]}}, "measured": ["Measured at an unlisted temperature: a = 3.550 Å and c = 6.550 Å (Zeitschrift für Kristallographie 92, 344, 1935; COD 1010114). Cells that old were often given in kX units, and so may be 0.2% too short. The relaxed volume is 3.1% larger. In the measured cell, the relaxed fractional coordinates put every atom within 0.06 Å of its measured place."], "notes_on_the_results": {"notes": ["Relaxed SrO₂: space group I4/mmm, 3 atoms in the primitive cell, 14.18 Å³ per atom, 4.67 g/cm³", "Neighbours: Sr has 10 O (8 at 2.62 and 2 at 2.63 Å). O has 1 O at 1.51 Å and 5 Sr (4 at 2.62 and 1 at 2.63 Å). The shortest Sr–Sr distance is 3.55 Å.", "Formation energy: −1.928 eV per atom, from fcc Sr (space group Fm-3m) and O₂ molecules.", "Magnetism: no moments survive from a start with parallel spins.", "Band gap (revPBE+D3): 3.06 eV, indirect, from the zone-boundary point k = (0, 0, 1) to a point near k = (0.01, 0, 0.57). The least direct gap is 3.20 eV, at the zone-boundary point k = (0, 0, 1). Here k is in the reciprocal axes of the conventional cell."]}, "run_times": {"this_calculation": ["revPBE+D3 single point, 2 runs (3 atoms): 4 s (864 k-points) and 5 s (200 k-points, spin-polarised) on 4 vCPUs (AMD EPYC).", "revPBE+D3 relaxation (3 atoms, 200 k-points, 6 steps): 6 s on 4 vCPUs (AMD EPYC).", "revPBE+D3 single point with band energies, 3 runs (3 atoms, 200 k-points): from 3 s (bands at 115 k-points) to 5 s (bands at 21 k-points) on 4 vCPUs, summing to 11 s.", "s-dftd3, D3 dispersion energies at several volumes (3 atoms): 2 s on 4 vCPUs (AMD EPYC).", "Together these used 1.9 vCPU-minutes."]}}